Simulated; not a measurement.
{"formula": "Cd2Sn2AsP3", "space_group": "C2", "property": "point defect", "of": {"defect": "As on P's site", "site": ["P", "4c", 0.2505, 0.2596, 0.7409]}, "method": {"name": "r²SCAN+rVV10 supercell at one k-point, searched from several starting structures in PBEsol, corrected for its size, and set against HSE06's band edges", "program": "VASP 6.6.1, with our DFT code for the band edges and the permittivity, and pydefect 0.10.1 for the correction"}, "notes": ["Charges from +2 to −2 were calculated, in a supercell of 48 atoms whose images lie 11.1 Å apart. There, at one mean-value k-point, away from Γ, VASP relaxed 19 defect structures with PBEsol, and then, with r²SCAN+rVV10, the best at each charge that the defect held. A relaxation stops, often at its first step in the second functional, once it is predicted to gain under 4 meV more in the first or 8 meV in the second, and that gain is counted. One that runs out of steps may have up to 50 meV left. The size correction (after Kumagai and Oba) uses a static permittivity of 13.9 to 14.3 by axis. Of two sites it is on the one that is lowest at a charge of 0, by 0.02 eV in PBEsol. Its other charges were started only there, and on another site its levels may differ.", "An electron that might trap itself beside it wasn't sought. Only the nearest neighbours are listed, so longer bonds may be left out."], "caution": "Some of these results are doubtful; see the notes after them.", "values": {"host_band_gap_eV": 0.97, "stable_charges": [0], "transition_levels": [], "formation_energy_with_fermi_level_at_valence_band_top_eV": {"0": 0.0}, "formation_energy_with_fermi_level_in_mid_gap_eV": 0.0, "growth_for_these_energies": {"favours_the_defect": "most", "chemical_potentials_from_elements_at_0_K_eV": {"As": -0.36, "P": -0.33}, "in_equilibrium_with": ["solid CdSnAs₂ from the Materials Project", "solid CdSnP₂ from the Materials Project"]}}, "structure": {"cell": {"a": 13.079, "b": 5.939, "c": 5.977, "beta": 116.97}, "sites": [["Cd", "4c", 0.1297, 0, 0.8697], ["Sn", "4c", 0.1256, 0.511, 0.3785], ["As", "2a", 0, 0.2561, 0], ["P", "2b", 0, 0.751, 0.5], ["P", "4c", 0.2505, 0.2596, 0.7409]], "relaxed_in": "r²SCAN+rVV10", "starting_structure": "a calculated one from the Open Quantum Materials Database"}, "ground_state": {"method": "r²SCAN+rVV10", "program": "our DFT code", "energy_above_hull_meV_per_atom": 2, "magnetic_order": "none"}, "notes_on_the_results": {"notes": ["Aligned by the mean electrostatic potential, HSE06's valence-band top lies 0.22 eV below r²SCAN+rVV10's, and its conduction-band bottom 0.16 eV above r²SCAN+rVV10's, whose gap is 0.59 eV with the supercell's settings. These values leave out spin–orbit coupling, which narrows the ground state's gap by 0.02 eV. Unless it is said below, a deep level stays put while those edges move, so its depth changes by that edge's shift.", "The defect is neutral at every Fermi level, with no level in the gap.", "At a charge of 0, it has 2 Sn at 2.59 Å and 2 Cd at 2.64 Å, where P had 2 Sn at 2.52 Å and 2 Cd at 2.57 Å.", "These energies put the crystal 2 meV per atom above its competing phases of other formulas, which is within the functional's error, so it is taken as level with them, which narrows the chemical potentials' range or fixes them.", "These numbers aren't settled, and are only for information. With the Fermi level at the valence-band top, the formation energy came out at 2.21 eV at a charge of +2.", "With the Fermi level at the valence-band top, the formation energy is 4.09 eV at a charge of −2. By these runs that charge is never stable, and in a larger cell the defect may not keep it.", "The remaining notes are on the crystal's structure and ground state.", "At its size, the gap in r²SCAN+rVV10 is typically 20 to 40% too narrow, by our tests, and can be under half the real one."], "on_the_method": {"known_error": "This sort of defect wasn't checked systematically, but donors' levels deeper than 0.1 eV were 0.4 eV from measured ones on average, and anion vacancies' 0.6 eV; formation energies were 0.5 eV off for Schottky and Frenkel pairs, nearly all in halides, and a like calculation of neutral oxygen vacancies was 0.8 eV off."}}, "run_times": {"this_property": ["Our DFT code, r²SCAN single point, 2 runs (8 atoms): 12 s (48 k-points) and 27 s (200 k-points) on 4 vCPUs.", "Our DFT code, r²SCAN single point with band energies, 2 runs (8 atoms, 128 k-points): 17 s (bands at 5 k-points) and 34 s (bands at 194 k-points) on 4 vCPUs (Intel Xeon 6975P-C).", "Our DFT code, HSE06 single point (8 atoms, 75 k-points): 68 s on 16 vCPUs (AMD EPYC).", "Our DFT code, r²SCAN single point with band energies (8 atoms, 5×5×5 k-mesh, bands at 4 k-points): 10 s on 4 vCPUs (Intel Xeon 6975P-C).", "Our DFT code, r²SCAN DFPT Γ-point phonons, permittivity and Born charges with their ground state (8 atoms, 200 k-points, further k-points of its own for the field's response): 20 min on 4 vCPUs (Intel Xeon Platinum 8259CL).", "pydefect, finite-size charge corrections, 16 runs: 2 to 5 s each on 4 vCPUs, summing to 50 s.", "Its runs, timed or not, include those on the perfect crystal, and any on an element, but not those behind its hull of competing phases."]}}